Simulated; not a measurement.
{"fragment": "SiH3SiHSiH3", "formula": "Si3H7", "covered_by": "I*, 7 in the cell, or 5.6 a nm²", "face": "tetragonal MoSi₂(112)", "about": "Part of a network of reactions for the thermal atomic layer deposition of MoSi2 on itself. The slab was cut from the crystal at rev-vdW-DF2's lattice (a = 3.215, c = 7.867 Å), and is 8.3 Å thick, with its lowest 57% of atoms held and Si outermost. In rev-vdW-DF2 it had the lowest surface energy of 19 endings of 9 low-index faces that aren't polar, each in its smallest cell, at chemical potentials midway between those of the film's equilibria with its two neighbouring solids. In rev-vdW-DF2's tests of this slab with Cl, CO and an adatom, a finer k-mesh than the energies' moved an energy of adsorption by up to 0.02 eV (1.8%), a wider cell (where the site was the same) by 0.03 eV (2.3%), and more held layers by 0.09 eV (7.4%), where the percentages are of those energies' mean size. Its outer atoms shift off their symmetric places, in patterns that lie within 0.02 eV a cell of one another. The film is taken to be this form of the crystal, though it may grow in another, or be amorphous.", "method": "Plane-wave PAW DFT in our DFT code. rev-vdW-DF2 made the structures and vibrations, from starts that learned potentials proposed, and r²SCAN+rVV10, optB88-vdW and RPBE are single points on those structures. optB88-vdW is close kin to rev-vdW-DF2, so their agreement shows little. RPBE has no dispersion, so it binds large fragments too weakly, to the slab and to each other. A star marks what is adsorbed. Energies are electronic, with no zero-point energy unless they say so. PET-MAD ran with D3 dispersion. The slab is Mo24Si60, with its lowest 48 atoms held, in a cell of 1.24 nm² by 27.5 Å, with a dipole correction. Its k-mesh is 2×2 shifted for structures and 3×3 for energies, which are extrapolated from a Gaussian smearing of 0.2 eV. Each energy had a search for lower electronic states. rev-vdW-DF2's also tested for a magnet, and the other methods have spin only where it found one. In a bond or a structure the slab's atoms are marked (s) and the layer's (l), and z is from the slab's highest atom under the layer alone. Atoms count as bonded within 1.22 times the sum of their covalent radii plus 0.1 Å, and hollows of different stacking aren't told apart. Wavenumbers are with the slab held still, so by the reduced mass the stretch of a bond to one of its atoms is too low, by up to about half where that atom is much the lighter. The layer is held still too, so the stretch of a heavy atom's bond to one of its light atoms can be several times too low. The layer's copies are spectators, and whatever the equation names is added to them. Every structure has that same count, which stay whole on the slab but are arranged anew, and its energy is taken against the layer alone, as its own search arranged it, which needn't be the lowest way. What is added can squeeze the spectators into the rest of a small cell, which can cost more than on a wide face at this coverage. Only a metal atom that is added, bare or in a complex, may bond to spectators, and not if one of its ligands is their like. Any other bond to one counts as another species, and so as another step. Whether such a layer would form, or last at a process's temperature, isn't tested here.", "the_layer_alone_in_rev-vdW-DF2": {"copies_by_their_bonds": {"I to 1 Si": 6, "I to 1 Mo and 2 Si": 1}, "it_rebuilds_the_face": "It moves atoms of the slab by up to about 1.0 Å."}, "known_errors": ["Against 9 binding energies of H, O and small molecules on Ru, Rh and Ir, derived from measurements, the mean absolute error was 0.33 eV (29% of the mean size) in rev-vdW-DF2, 0.49 (43%) in r²SCAN+rVV10, 0.33 (29%) in optB88-vdW and 0.29 (25%) in RPBE. In rev-vdW-DF2, all of them were too strong. RPBE's error is mostly that of NH₃ and two alkanes, which it binds too weakly or not at all. In rev-vdW-DF2, 7 differences between them of over 0.2 eV (0.61 on average) were 25% off, and 100% had the right sign. So rev-vdW-DF2 missed our pass mark (0.2 eV and 25%, with differences under 50% off and 85% right in sign). Trends between faces are barely tested. No measured case had a halogen, a precursor or a large ligand, or was on Mo or a compound.", "That check is of clean faces. Among spectators only two values were checked, water's binding among O on Ru and CO's barrier to burning among O on Rh (with 0.44 of a layer, against the measured 0.5), and the mean absolute error was 0.18 eV (20% of the mean size) in rev-vdW-DF2, 0.33 (37%) in r²SCAN+rVV10, 0.18 (21%) in optB88-vdW and 0.27 (30%) in RPBE. These are too few for a pass.", "A lower arrangement may exist. A fragment that is no step's reactant has seldom had such a start.", "Of 161 random states and tops on covered faces, a search twice as long from another seed found one lower by over 0.1 eV for 29 (18%), by 1.12 eV at most, and only a higher one for 25. It found one for 1 of the 2 that had none.", "In 14 random cases with no spin in the narrower cells, VASP's r²SCAN+rVV10 gave the saddles' heights over their two ends within 0.008 eV of this program's on average (1.0% of their mean size), and 0.04 eV at worst."], "search": "The learned potential PET-MAD relaxed 124 starts, and then 64 changes to the lowest. Some were set aside, as it bonded to a spectator (21 starts); one of the slab's atoms left its site (16 starts); a spectator rose out of contact with the slab (6 starts); two spectators came within bonding distance (1 start). Another learned potential relaxed the lowest again. DFT relaxed 3 of the proposed structures.", "reaction": "3 SiH4(g) → SiH3SiHSiH3* + 2.5 H2(g)", "its_energy_eV": {"covered": {"rev-vdW-DF2": -0.08, "r²SCAN+rVV10": -0.11, "optB88-vdW": -0.1, "RPBE": 1.64, "range": "1.75 eV, 363% of their mean size (0.03 eV without RPBE)", "signs": "differ, but only by RPBE's"}, "clean": {"rev-vdW-DF2": -1.08, "r²SCAN+rVV10": -1.09, "optB88-vdW": -1.12, "RPBE": -0.27}}, "rise_from_the_clean_face_eV": {"rev-vdW-DF2": 1.0, "r²SCAN+rVV10": 0.98, "optB88-vdW": 1.02, "RPBE": 1.91, "range": "0.93 eV, 76% of their mean size (0.04 eV without RPBE)", "signs": "agree"}, "in_rev-vdW-DF2": {"bonded": "Si to 1 Si", "bonded_on_the_clean_face": "Si to 1 Si", "bonds_to_the_slab_Å": {"Si5–Si(s)": [2.39]}, "own_bonds_Å": {"Si1–H2": 1.5, "Si1–H3": 1.5, "Si1–H4": 1.49, "Si1–Si5": 2.36, "Si5–H6": 1.51, "Si5–Si7": 2.36, "Si7–H8": 1.5, "Si7–H9": 1.49, "Si7–H10": 1.49}, "bader_charge_e": 0.05, "bader_charges_e": {"Si1": 1.98, "Si5": 0.64, "Si7": 1.95}, "work_function_eV": {"the_layer_alone": 5.22, "with_it": 5.13}, "wavenumbers_cm-1": "64 77 84 102 115 162 204 228 255 404 405 467 479 493 537 646 652 820 846 893 898 912 925 2054 2129 2132 2137 2156 2166 2170", "to_the_nearest_spectators_Å": ["H9–I(l) 2.94", "Si1–I(l) 3.67", "Si5–I(l) 3.68"], "structure_Å": "Si1 0.00 0.00 3.72; H2 1.22 0.11 4.57; H3 -1.13 -0.42 4.60; H4 -0.32 1.34 3.14; Si5 0.40 -1.73 2.16; H6 1.90 -1.81 1.95; Si7 -0.25 -3.63 3.38; H8 0.87 -4.01 4.30; H9 -0.55 -4.79 2.49; H10 -1.46 -3.33 4.20; Si(s) -0.19 -1.68 -0.16; I(l) 0.75 -7.12 1.24; I(l) 2.97 1.56 2.22; I(l) -3.24 -1.23 2.32"}, "notes_on_the_results": {"doubts": ["SiH3SiHSiH3*, with the layer, moves an atom of the slab by about 0.85 Å, so it doesn't simply lie on the face as that was cut."]}, "run_times": ["a search for a fragment's layers with the learned potential PET-MAD (102 atoms): 2,400 s on 16 vCPUs (AMD EPYC).", "anneals by molecular dynamics, and relaxations with a learned potential, and not DFT (91 atoms): 99 s on one shared H100.", "relaxations with a learned potential, and not DFT, 2 runs (91 to 101 atoms): 2 s each on one shared H100.", "rev-vdW-DF2 relaxation of a slab in our DFT code, 8 runs (91 to 101 atoms): 82 to 218 s each on 16 vCPUs (AMD EPYC, Intel Xeon).", "rev-vdW-DF2 single point on a slab in our DFT code, with a search for lower electronic states, 4 runs (91 to 101 atoms): 32 to 657 s each on 16 vCPUs (AMD EPYC, Intel Xeon).", "a search for a fragment's poses with the learned potential PET-MAD (94 atoms): 587 s on 16 vCPUs (AMD EPYC).", "a search for a fragment's poses among spectators with the learned potential PET-MAD (101 atoms): 870 s on 16 vCPUs (Intel Xeon).", "r²SCAN+rVV10 single point on a slab in our DFT code, with a search for lower electronic states, 2 runs (91 to 101 atoms): 152 to 208 s each on 16 vCPUs (AMD EPYC, Intel Xeon).", "optB88-vdW single point on a slab in our DFT code, with a search for lower electronic states, 2 runs (91 to 101 atoms): 70 to 71 s each on 16 vCPUs (AMD EPYC, Intel Xeon).", "RPBE single point on a slab in our DFT code, with a search for lower electronic states, 2 runs (91 to 101 atoms): 43 to 124 s each on 16 vCPUs (Intel Xeon).", "rev-vdW-DF2 force constants of an adsorbate by finite differences in our DFT code, 2 runs (101 atoms): 375 to 1,021 s each on 16 vCPUs (AMD EPYC, Intel Xeon)."]}